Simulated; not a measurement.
{"formula": "CaFe4Al8", "space_group": "I4/mmm", "property": "orbital make-up of the electronic states", "method": {"name": "r²SCAN, with Löwdin's projections of the states", "program": "our DFT code", "known_error": "In our tests on 61 crystals, our DFT code and VASP agreed within 0.05 eV on a centre and 1 point on a share nine times in ten, but another choice of orbitals often changes a share by 10 to 60% of itself, and typically moves a centre by 0.1 eV, or by 0.3 for an early metal's d and 0.7 for a metal's p."}, "notes": ["Our DFT code projects the states on free atoms' orbitals, made orthogonal by Löwdin's method, and our own script averages over energy, so counts and shares are approximate.", "A shell's centre is the mean energy of the middle 80% of its filled states, over all its element's atoms, and its marks are the means around their 10% and 90% points. Its count includes its share of the bonds, so a formally empty shell has one too.", "Energies are from the Fermi level, and states are counted down to −12 eV, or −17 for Al 3p. A shell may have gaps between its marks, so its centre is a mean and needn't be a level. Weight in a distant band can pull a mark far out, and the centre too.", "Densities of states are of both spins, and are converged to about 5%, except beside narrow peaks and in dips. Those at the Fermi level are averaged over about 0.1 eV, so beside a steep edge they take in its tail.", "The rest of the states lies in shells that aren't named, such as most elements' outer s, or in no orbital, as between the atoms. Most metals' empty p shells aren't projected on, so their neighbours' counts and shares take in part of that weight.", "The empty d shell of Ca is projected on for the shares, and not for the counts.", "The d shell of Ca is wide enough to take in part of the neighbours' states, so its weight at the Fermi level can be too high.", "The remaining notes are on the crystal's structure and ground state.", "r²SCAN can give a metal moments that are too large, or that the real one lacks, and can choose the wrong order."], "values": {"filled_shells": {"Fe 3d": {"electrons_per_atom": 6.9, "centre_eV": -2.36, "lower_mark_eV": -4.2, "upper_mark_eV": -0.8}, "Al 3p": {"electrons_per_atom": 2.4, "centre_eV": -3.71, "lower_mark_eV": -7.8, "upper_mark_eV": -0.9}}, "states_at_the_fermi_level_per_eV_per_atom": 0.45, "mean_states_per_eV_per_atom_in_ranges_from_the_fermi_level": {"−1.5 to 0 eV": 0.58, "−0.3 to 0 eV": 0.44, "0 to 0.3 eV": 0.48, "0 to 1.5 eV": 0.45}, "shares_at_the_fermi_level_percent": {"Fe 3d": 59, "Al 3p": 27, "Ca 3d": 5, "the rest": 9}, "states_at_the_fermi_level_per_eV_per_atom_of_its_element": {"Ca 3d": 0.29, "Fe 3d": 0.87, "Al 3p": 0.2}}, "structure": {"cell": {"a": 8.749, "c": 5.033}, "sites": [["Ca", "2a", 0, 0, 0], ["Fe", "8f", 0.25, 0.25, 0.25], ["Al", "8i", 0.3389, 0, 0], ["Al", "8j", 0.2734, 0.5, 0]], "relaxed_in": "r²SCAN", "starting_structure": "a calculated one from the Materials Project"}, "ground_state": {"method": "r²SCAN", "program": "our DFT code", "energy_above_hull_meV_per_atom": 0, "magnetic_order": "ferromagnetic"}, "notes_on_the_results": {"notes": ["Within 1.5 eV of the Fermi level the density of states, per eV and atom and averaged over about 0.1 eV, is highest (0.81) at −1.00 eV. Within 1.5 eV of the Fermi level it is lowest (0.40) at +0.55 eV."]}, "run_times": {"this_property": ["Our DFT code, r²SCAN single point with density of states, 2 runs (13 atoms, 8×8×8 k-mesh, 15×15×15 k-mesh for the density of states, spin-polarised): 27 to 36 s each on 16 vCPUs (AMD EPYC).", "Of these, the runs added for the analysis of the shells used 9.6 vCPU-minutes.", "Of these, the runs added for the analysis of the Fermi level used 7.2 vCPU-minutes."]}}